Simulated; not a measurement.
{"formula": "Y2ScPt9", "space_group": "P4/mmm", "property": "relaxed structure and formation energy", "method": {"name": "r²SCAN", "program": "our DFT code", "known_error": "On alloys and other crystals with few anions or none in our tests, it missed measured formation enthalpies by 0.05 eV per atom and volumes by 1.5% on average. Its competing phases and elements may have used any of our builds. Put on one zero, their energies agreed within 0.13 meV per atom in nine of ten, but about one magnetic run in fifty ended in another state."}, "notes": ["A learned potential took the relaxation's first steps, and DFT finished it. No distortion of lower symmetry was looked for, except any that an order of spins or orbitals brings, so the crystal may be unstable against one.", "The values with spin–orbit coupling rest on a further run, with no atom moved. All the others leave it out. In our tests on six compounds, our DFT code and VASP differed by 0.01 eV per atom on average in the coupling's effect on the formation energy.", "The hull is built from a list of measured and predicted phases of these elements, in the same method. Most of those were relaxed by a learned potential and then loosely by DFT, which in a few left the potential's cell as it was.", "In our tests the cohesive energies of 22 transition metals missed by 0.4 eV per atom on average, and a compound carries its elements' errors in proportion.", "The states at the Fermi level are averaged over about 0.1 eV.", "A label such as Pt1 counts that element's sites, in the structure's order.", "The formation energy is relative to hcp Y (ferromagnetic in r²SCAN, unlike the real metal; the moments lower that metal by about 40 meV per Y atom), hcp Sc (ferromagnetic in r²SCAN, unlike the real metal; the moments lower that metal by about 40 meV per Sc atom) and fcc Pt.", "Our list of phases has no other structure of this formula, so none was compared."], "structure": {"cell": {"a": 4.059, "c": 12.168}, "sites": [["Y", "2g", 0, 0, 0.3304], ["Sc", "1a", 0, 0, 0], ["Pt", "1c", 0.5, 0.5, 0], ["Pt", "2e", 0, 0.5, 0.5], ["Pt", "2h", 0.5, 0.5, 0.3296], ["Pt", "4i", 0, 0.5, 0.1586]], "relaxed_in": "r²SCAN", "before_relaxation": {"source": "a calculated one from the Alexandria database", "space_group": "P4/mmm", "cell": {"a": 4.089, "c": 12.256}, "sites": [["Y", "2g", 0, 0, 0.3305], ["Sc", "1a", 0, 0, 0], ["Pt", "1c", 0.5, 0.5, 0], ["Pt", "2e", 0, 0.5, 0.5], ["Pt", "2h", 0.5, 0.5, 0.3295], ["Pt", "4i", 0, 0.5, 0.1586]]}}, "values": {"formation_energy_eV_per_atom": -1.072, "energy_above_hull_meV_per_atom": 5, "cohesive_energy_eV_per_atom": 6.35, "band_gap_eV": 0.0, "states_at_fermi_level_per_eV_per_atom": 0.74, "unenhanced_sommerfeld_coefficient_mJ_per_K2_per_mol_of_atoms": 1.75, "density_g_per_cm3": 16.39, "volume_Å3_per_atom": 16.71, "magnetic_order": "none", "formation_energy_with_spin_orbit_eV_per_atom": -1.031, "band_gap_with_spin_orbit_eV": 0.0, "states_at_fermi_level_with_spin_orbit_per_eV_per_atom": 0.76, "dimensions_of_bonding": 3, "is_polar": false, "nearest_neighbours_Å": {"Pt–Pt": 2.8, "Sc–Pt": 2.8, "Y–Pt": 2.87}, "neighbours": {"Y": "12 Pt (4 at 2.87, 4 at 2.89 and 4 at 2.91 Å) [cuboctahedron]", "Sc": "12 Pt (8 at 2.80 and 4 at 2.87 Å) [cuboctahedron]", "Pt1": "8 Pt at 2.80 Å and 4 Sc at 2.87 Å [cuboctahedron]", "Pt2": "8 Pt (4 at 2.87 and 4 at 2.90 Å) and 4 Y at 2.89 Å [cuboctahedron]", "Pt3": "4 Y at 2.87 Å and 8 Pt (4 at 2.90 and 4 at 2.91 Å) [cuboctahedron]", "Pt4": "2 Sc at 2.80 Å, 8 Pt (2 at 2.80, 4 at 2.87 and 2 at 2.91 Å) and 2 Y at 2.91 Å [cuboctahedron]"}, "lowest_mixture_of_other_formulas": [{"formula": "YPt3", "space_group": "Pm-3m", "share_of_atoms": 0.667, "formation_energy_eV_per_atom": -1.057, "structure_is_from": "the Materials Project"}, {"formula": "ScPt3", "space_group": "Pm-3m", "share_of_atoms": 0.333, "formation_energy_eV_per_atom": -1.119, "structure_is_from": "the Materials Project"}], "energy_above_that_mixture_meV_per_atom": 5}, "notes_on_the_results": {"notes": ["The relaxed crystal is itself among the listed phases, one from Alexandria.", "No lower state came from starting with parallel or opposed spins."]}, "run_times": {"relaxation_and_ground_state": ["The learned potential PET-MAD, first guess at the structure, which DFT may not use (12 atoms): 18 s on 4 vCPUs (Intel Xeon).", "Our DFT code, r²SCAN single point, 14 runs (12 atoms): from 11 s (144 k-points, light settings) to 36 s (144 k-points, spin-polarised, light settings) on 4 vCPUs (AMD EPYC), summing to 4.8 min.", "Our DFT code, r²SCAN relaxation (12 atoms, 243 k-points, 5 steps): 12 s on 16 vCPUs (AMD EPYC).", "Our DFT code, r²SCAN single point with band energies (12 atoms, 256 k-points, bands at 130 k-points): 10 s on 16 vCPUs (AMD EPYC).", "Our DFT code, r²SCAN single point with density of states (12 atoms, 147 k-points, 1,176-point k-mesh for the density of states): 11 s on 16 vCPUs (AMD EPYC).", "Our DFT code, r²SCAN+SOC single point with density of states (12 atoms, 147 k-points, 1,176-point k-mesh for the density of states): 35 s on 16 vCPUs (AMD EPYC).", "Together these used 39 vCPU-minutes."]}}